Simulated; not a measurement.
{"formula": "C", "space_group": "P6_3/mmc", "property": "the elastic constants, and the bulk, shear and Young's moduli", "method": {"name": "small strains, starting from the crystal as relaxed in revPBE", "program": "our DFT code", "run_in": "revPBE", "as_run": ["Our DFT code strained the relaxed crystal, in revPBE."], "by_quantity": ["elastic constant C₁₁, elastic constant C₁₂, elastic constant C₁₃, elastic constant C₃₃, elastic constant C₄₄, elastic constant C₆₆: revPBE; from a calculation that gave no moduli"], "in_general": "The cell is strained slightly along each independent direction, its atoms are relaxed, and the elastic constants are read from the stresses, in the ground state's own method and magnetic order. The moduli are Hill's means for a dense polycrystal at 0 K. They say how a perfect crystal gives at first, and nothing of when it yields or breaks. Our DFT code, VASP or ABINIT gives the forces and stresses, and our own scripts fit the constants to them. Outside our DFT code they also relax the atoms, and they correct VASP's stress for its cutoff."}, "notes": ["Our DFT code strained the relaxed crystal, in revPBE."], "caution": "Some of these results are doubtful; see the notes after them.", "values": {"bulk_modulus_in_GPa": null, "shear_modulus_in_GPa": null, "Young's_modulus_in_GPa": null}, "structure": {"cell": {"a": 2.475, "c": 11.107}, "sites": [["C", "2b", 0, 0, 0.25], ["C", "2c", "1/3", "2/3", 0.25]], "relaxed_in": "revPBE", "starting_structure": "a measured one from the Crystallography Open Database"}, "notes_on_the_results": {"notes": ["Elastic constants in GPa (atoms relaxed under strains of about 2%, x along a and y in the plane of a and b): C₁₁ = 622, C₁₂ = 113, C₁₃ = 0.0, C₃₃ = 0.3, C₄₄ = 0.0.", "No moduli are given, since the strain ε₃ costs too little to tell whether the crystal is mechanically stable."], "on_the_method": {"caveats": ["Its layers, chains or molecules are all but unbound in this functional, so its volume probably depends on where the relaxation stopped."]}}, "run_times": {"this_calculation": ["Our DFT code, revPBE relaxation in a fixed cell for the elastic constants, 4 runs (4 atoms, 6,300 k-points): from 1 s (1 step) to 19 s (4 steps) on 16 vCPUs, summing to 38 s."]}}